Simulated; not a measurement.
{"formula": "CaV0.5Ti0.5O3", "space_group": "Pnma", "property": "random alloy", "of": {"alloy": "CaV1-xTixO3", "x": 0.5}, "method": {"name": "r²SCAN+U (U = 1.4 eV on Ti and 1 eV on V) on a special quasirandom cell of 80 atoms, at 0 K and without the entropy of mixing; the gap is HSE06's without spin–orbit coupling, from that cell's highest filled level to its lowest empty one", "program": "The DFT code, and icet 4.0 for the arrangement", "known_error": "In our tests on seven magnetic oxides of Ti or V, HSE06's gap was 0.9 to 2.2 eV wider than the measured one."}, "notes": ["The gap is that of one small arrangement, whose outermost levels may lie on a few atoms, so it can differ in a larger cell.", "HSE06 can hold up the moments of an open d shell, and open a false gap in a compound that is really a metal, or make a real gap far too wide.", "r²SCAN+U can choose the wrong magnetic order for an end member, or give one to a crystal that really has none.", "The distances are means over each shared site's 6 nearest atoms.", "The formation energy is relative to fcc Ca, Ti's fitted energy, V's fitted energy and O₂'s fitted energy."], "caution": "Some of these results are doubtful; see the notes after them.", "values": {"band_gap_eV": 2.04, "mixing_energy_meV_per_atom": 2.8, "interaction_parameter_eV_per_shared_site": 0.056, "formation_energy_eV_per_atom": -3.196, "net_spin_moment_μB_per_atom": 0.0, "mean_sizes_of_spin_moments_in_atomic_spheres_μB": {"V": 0.76}, "density_g_per_cm3": 4.16, "volume_Å3_per_atom": 10.99, "volume_above_vegards_law_percent": 0.2, "mean_nearest_neighbour_distances_Å": {"V–O": 1.94, "Ti–O": 1.96}}, "structure": {"cell": {"a": 5.395, "b": 7.625, "c": 5.342}, "sites": [["Ca", "4c", 0.0393, 0.25, 0.4929], [{"V": 0.5, "Ti": 0.5}, "4a", 0, 0, 0], ["O", "4c", 0.4818, 0.25, 0.5735], ["O", "8d", 0.2147, 0.5382, 0.7053]], "relaxed_in": "r²SCAN+U", "starting_structure": "one between the relaxed CaVO3 and CaTiO3, both begun in the structure of CaVO3, which is a calculated one from the Materials Project"}, "ground_state": {"method": "r²SCAN+U", "program": "dft", "energy_above_hull_meV_per_atom": 3}, "notes_on_the_results": {"notes": ["The cell's spins were started in the antiferromagnetic order that was found for CaVO3, with its ions' orbitals filled as in the end members. No other start was tried, so a lower state may exist, and a real alloy's spins may be disordered. The mixing energy is taken from each end member's own lowest state, which for CaTiO3 has no moments.", "A U can give moments to a compound with one d electron that really has none, as it does the metal SrVO₃, and VO₂, whose ions really pair. An end member here has similarly small moments, so the alloy's values may share that doubt.", "The structure is the supercell's average, in CaVO3's symmetry, and the atoms lie up to 0.10 Å from its sites. A learned potential took the relaxation's first steps, and DFT finished it.", "Another structure of this formula, one from Alexandria in space group P2_1/c, lies 2 meV per atom above the crystal, which counts as a tie, and has nearly the same volume."]}, "run_times": {"this_property": ["r²SCAN+U single point, 5 runs (20 atoms): from 13 s (150 k-points, light settings) to 21 s (36 k-points, spin-polarised) on 4 vCPUs (AMD EPYC), summing to 77 s.", "r²SCAN+U single point, 22 runs (spin-polarised): from 10 s (20 atoms, 192 k-points, light settings) to 60 s (40 atoms, 96 k-points, light settings) on 16 vCPUs, summing to 9.4 min.", "r²SCAN+U search for the lowest filling of the orbitals, 2 runs (20 atoms, 18 k-points, spin-polarised, light settings): 15 s to 5.1 min each on 4 vCPUs (AMD EPYC).", "r²SCAN+U relaxation, 2 runs (20 atoms, spin-polarised): 18 s (96 k-points, 10 steps) and 42 s (200 k-points, 8 steps) on 16 vCPUs (AMD EPYC).", "r²SCAN+U single point with band energies, 3 runs (20 atoms, 200 k-points, spin-polarised): from 16 s (bands at 10 k-points) to 32 s (bands at 181 k-points) on 16 vCPUs (AMD EPYC), summing to 73 s.", "The learned potential PET-MAD, first guess at the structure, which DFT may not use (20 atoms): 13 s on 4 vCPUs (AMD EPYC).", "r²SCAN+U single point, 2 runs (20 atoms): 33 s (36 k-points, spin-polarised) and 49 s (200 k-points) on 4 vCPUs (Intel Xeon).", "r²SCAN+U single point (80 atoms, 48 k-points, spin-polarised): 5.3 min on 16 vCPUs (AMD EPYC).", "r²SCAN+U relaxation (20 atoms, 36 k-points, 5 steps): 31 s on 4 vCPUs (Intel Xeon).", "r²SCAN+U relaxation (80 atoms, 3×3×3 k-mesh, spin-polarised, 6 steps): 12 min on 16 vCPUs (Intel Xeon).", "r²SCAN+U single point with band energies, 5 runs: from 17 s (20 atoms, 200 k-points, bands at 72 k-points) to 17 min (80 atoms, 48 k-points, bands at 73 k-points, spin-polarised) on 16 vCPUs, summing to 45 min.", "The learned potential PET-OMat, relaxations of the shaken end members, with the choice of their supercell (80 atoms): 48 s on 4 vCPUs (AMD EPYC).", "icet and the learned potential PET-OMat, search for a special quasirandom structure, and its relaxation to start DFT from (80 atoms): 55 s on 4 vCPUs (AMD EPYC).", "r²SCAN+U relaxation, unconverged, 2 runs (80 atoms, 3×3×3 k-mesh, spin-polarised, 6 steps): 15 to 22 min each on 16 vCPUs (Intel Xeon).", "HSE06 single point with band energies (80 atoms, 8 k-points, bands at 3 k-points, spin-polarised): 12 min on 32 vCPUs (Intel Xeon).", "Together these used 37 vCPU-hours.", "Its runs, timed or not, include those on its pure end members."]}}